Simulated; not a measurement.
{"formula": "SmScSe3", "space_group": "Cmcm", "property": "refractive index and optical absorption", "method": {"name": "r²SCAN by independent particles, moved to HSE06's gap, without excitons, local fields, phonons or spin–orbit coupling", "program": "our DFT code", "known_error": "We have no test with 4f electrons held in the core, and in our tests on 54 other crystals with direct gaps over 1.2 eV, it missed the refractive index measured below the gap by 3% on average."}, "notes": ["The 4f electrons of Sm are held in the core, so every transition from or to them is missing, and the real crystal can absorb light below these onsets.", "The onsets share the error of HSE06's gap. In our tests on six semiconductors with 4f electrons in the core, HSE06's gap was narrower than the measured one, mostly an edge of absorption, by 0.35 eV on average and by up to 0.6.", "Coordinates of k are in the reciprocal axes of the conventional cell.", "The remaining notes are on the crystal's structure and ground state.", "Sm is calculated as trivalent, with its 4f electrons held in the core, so their moment and levels are left out. Its PAW file is pslibrary's, regenerated with an added f projector that was set by agreement with VASP.", "Sm's empty 4f level may really lie below the conduction band, and narrow the gap."], "caution": "Some of these results are doubtful; see the notes after them.", "structure": {"cell": {"a": 3.926, "b": 12.732, "c": 9.691}, "sites": [["Sm", "4c", 0, 0.2527, 0.25], ["Sc", "4a", 0, 0, 0], ["Se", "4c", 0, 0.9184, 0.25], ["Se", "8f", 0, 0.3586, 0.5599]], "relaxed_in": "r²SCAN", "starting_structure": "a calculated one, made by putting other elements into a structure from the Materials Project or the Crystallography Open Database and relaxing it with the learned potential PET-OMat"}, "values": {"refractive_index_at_long_wavelengths": 2.9, "electronic_permittivity": 8.39, "refractive_index_at_589_nm": 3.32, "refractive_index_at_589_nm_by_polarisation": {"along a": 3.35, "along b": 3.35, "along c": 3.27}, "birefringence_at_long_wavelengths": 0.094, "birefringence_at_589_nm": 0.08, "abbe_number": null, "onset_of_direct_absorption_at_1_per_μm_eV": 1.87, "onset_above_band_gap_eV": 1.02, "onset_of_direct_absorption_at_10_per_μm_eV": 2.76, "direct_absorption_at_589_nm_per_μm": 4.4, "efficiency_of_an_ideal_solar_cell_0.5_μm_thick_by_direct_absorption_percent": 9.5}, "ground_state": {"method": "r²SCAN", "program": "our DFT code", "energy_above_hull_meV_per_atom": 0, "magnetic_order_without_4f_moments": "none"}, "notes_on_the_results": {"notes": ["Every transition is moved up by 0.42 eV, which makes the least direct gap 1.39 eV, as in HSE06. The band gap in HSE06 is 0.86 eV, and without phonons nothing is absorbed between the two.", "The transition across r²SCAN's least direct gap, at a point near k = (0, 0.67, 0), is forbidden or nearly so: its Kane energy 2|p|²/m is under 0.01 eV. The first transition at that point whose mean Kane energy is 1 eV or more lies 1.71 eV higher.", "Direct absorption that is under 1 per μm, but can still matter in a thick piece, begins at the least direct gap of 1.39 eV.", "Some polarisation reaches 1 per μm at 1.86 eV, and at 2.02 eV all of them do, a spread of 0.16 eV. By axis, it is first reached at 1.86 eV along a, 1.89 eV along b and 2.02 eV along c.", "Up to 8 eV, the mean ε₂, smoothed by 0.1 eV, has peaks of 11 at 3.8 eV and 10 at 5.6 eV.", "Light of 589 nm lies above the direct gap, so the index there is the real part of a complex one, which we haven't tested and which can change fast with the wavelength. The mean index rises by 0.0650 from 656 to 486 nm, for an Abbe number of 35.8, which doesn't count, since the crystal absorbs at or near those wavelengths.", "Sunlight (AM1.5G) offers 52.2 mA/cm² above the band gap of 0.86 eV, of which a film 500 nm thick on a mirror, with no reflection at its front, absorbs 18.9 by direct transitions. With only the radiative loss of a perfect absorber with that gap, a film's efficiency would be 9.5%. With so indirect a gap a real film also absorbs with a phonon's help, as silicon does, and could be far more efficient.", "The remaining notes are on the crystal's structure and ground state.", "In r²SCAN, a gap as narrow as this crystal's is often half the real one, or less."]}, "run_times": {"this_property": ["Our DFT code, HSE06 single point with band energies (10 atoms, 81 k-points, bands at 3 k-points): 3.8 min on 16 vCPUs (Intel Xeon).", "Our DFT code, r²SCAN single point with independent-particle optics (10 atoms, 144 k-points, 135 bands, k·p interpolation between the k-points): 1.9 min on 4 vCPUs (Intel Xeon).", "Our DFT code, r²SCAN single point with independent-particle optics (10 atoms, 144 k-points, 1 k-point for the optics, 36 empty bands): 37 s on 4 vCPUs (Intel Xeon).", "Together these used 70 vCPU-minutes."]}}